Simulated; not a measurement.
{"property": "how strain changes a hop's barrier", "host": "fluorite-type CaF2", "formula": "CaF2", "defect": "an interstitial Ni", "symbol": "Ni_i", "method": "Plane-wave PAW DFT, in a supercell of 120 sites with one k-point away from Γ, Gaussian smearing of 0.01 eV and no symmetry, at 0 K and without vibrations, dispersion or spin–orbit coupling. The starts are the lowest form and the highest saddle of the lowest path for long-range travel that a search with elastic bands had found in r²SCAN, without strain and with an older build. r²SCAN relaxed the atoms to 0.005 eV/Å without strain, and to 0.01 at each strain of the series. The saddle, to twice those forces, came from a minimum-mode search that tested its curvature and order once but not its ends, and was mostly followed by relaxations across that mode and our own Newton steps along it. HSE06 and PBEsol each moved the atoms again, without strain. Each method has its own lattice and elastic constants, and its cutoff's middle is 570 eV in r²SCAN, 510 eV in HSE06 and 510 eV in PBEsol. Each relaxed cell was searched for lower electronic states. A strained one starts from the unstrained structure and magnetic order, so another form may come lower under strain. Dipoles come from the stress less the perfect supercell's, averaged over the defect's own symmetry.", "known_error": "This kind missed its check against measurements. The main methods missed five measured migration volumes, all small, by 93% of their mean size on average. Only one was in a host with a gap, germanium, where r²SCAN has the right sign but over twice the size. No saddle's anisotropy was checked. A migration volume can depend on the supercell's size, mostly in oxides and Ge. In r²SCAN a larger supercell changed 13 of 77 migration volumes by over 10% and 0.5 Å³, with a median of 19% among those. Ten of them were among the 32 in oxides, and two among the five in Ge.", "definitions": "Strain and stress are positive in tension. The conventional cell's a lies along x and its b in the plane of x and y, and tensors are listed as xx, yy, zz, yz, xz and xy. The elastic dipole is minus the formation energy's slope in the strain, with the atoms' chemical potentials fixed. The relaxation volume is that energy's slope in the pressure, where 1 Å³ is 6.24 meV/GPa. It's the crystal's change of volume at a fixed number of sites. An atom's listed neighbours are only its nearest, and may leave out bonds that are over about a tenth longer. The barrier is the saddle's energy over the lowest form's, which needn't lie beside it, and leaves out the defect's formation. The migration dipole is the saddle's less the mean over the lowest form's orientations, and a positive migration volume means that pressure raises the barrier. Under biaxial strain the crystal is a film on the named plane with a free face, and under uniaxial stress a bar along the named direction with free sides, both by linear elasticity. Slopes are for the printed orientation under each equivalent plane or direction. The series takes at each sign the one that lowers the energy most, as if the defect could turn, and does so for the form and the saddle separately, so it gives the easiest copy of this hop, which needn't be enough for long-range travel. The barrier's slopes hold only while a strain splits the lowest form's orientations by less than kT.", "notes": ["This charge needn't be the stable one at a given Fermi level.", "At a biaxial strain of -2% in r²SCAN, the lowest form may have changed its form, as an atom moved 0.57 Å.", "At a biaxial strain of +2% in r²SCAN, the lowest form may have changed its form, as an atom moved 0.54 Å.", "At a biaxial strain of +2% in r²SCAN, the saddle may have changed its form, as an atom moved 0.38 Å and its energy is 56 meV lower than the stresses account for.", "At some strains the program doubted the state or energy of the saddle (changed_orbitals, replaced_spins)."], "host_crystal": {"space_group": "Fm-3m", "a_b_c_Å": {"r²SCAN": [5.438, 5.438, 5.438], "HSE06": [5.468, 5.468, 5.468], "PBEsol": [5.42, 5.42, 5.42]}, "volume_per_atom_Å3": {"r²SCAN": 13.4, "HSE06": 13.62, "PBEsol": 13.27}, "bulk_modulus_GPa": {"r²SCAN": 89, "HSE06": 83, "PBEsol": 86}, "elastic_constants_in_r²SCAN_GPa": {"C11": 172, "C12": 48, "C44": 35}, "band_gap_eV": {"r²SCAN": 8.03, "HSE06": 9.34, "PBEsol": 7.24}, "gap_under_pressure_meV_per_GPa": {"r²SCAN": 67.1, "HSE06": 76.0, "PBEsol": 67.5}}, "lowest_form": {"charge": 0, "net_spin_μB": 0, "structure_in_r²SCAN": {"point_group_within_0.1_Å": "2/m", "in_words": "One Ni lies between the sites, with 2 F at 1.80 Å and 2 Ca at 2.37 Å. The host's other largest moves are F by 0.54 Å, F by 0.54 Å, Ca by 0.45 Å and Ca by 0.45 Å.", "nearest_atoms_Å": ["Ni 0.00 0.00 0.00", "F 0.26 1.76 0.26", "F -0.26 -1.76 -0.26", "Ca -1.67 -0.06 -1.68", "Ca 1.68 0.05 1.68"]}, "Bader_charges_and_volumes_in_r²SCAN": "Ni +0.16 e and 17.2 Å³; the perfect host's Ca +1.69 e and 11.3 Å³; the perfect host's F -0.85 e and 14.4 Å³", "elastic_dipole_eV": {"r²SCAN": [12.4, 13.4, 12.4, 0.4, 5.2, 0.4], "HSE06": [12.6, 13.6, 12.6, 0.2, 5.6, 0.2], "PBEsol": [12.0, 13.0, 12.0, 0.3, 4.8, 0.3]}, "relaxation_volume_Å3": {"r²SCAN": 22.8, "HSE06": 24.8, "PBEsol": 22.8}}, "saddle": {"charge": 0, "net_spin_μB": 0, "structure_in_r²SCAN": {"point_group_within_0.1_Å": "mm2", "in_words": "One Ni lies between the sites, with 2 F at 2.00 Å and 2 Ca at 2.47 Å.", "nearest_atoms_Å": ["Ni 0.00 0.00 0.00", "F -0.86 -1.60 -0.85", "F -0.85 1.60 -0.86", "Ca 0.55 0.00 -2.40", "Ca -2.40 0.00 0.55"]}, "Bader_charges_and_volumes_in_r²SCAN": "Ni +0.26 e and 12.7 Å³", "elastic_dipole_eV": {"r²SCAN": [6.2, 10.5, 6.2, 0.0, -1.1, 0.0], "HSE06": [6.1, 9.9, 6.1, 0.0, -1.4, 0.0], "PBEsol": [6.1, 9.8, 6.1, 0.0, -1.1, 0.0]}, "relaxation_volume_Å3": {"r²SCAN": 13.7, "HSE06": 14.1, "PBEsol": 13.5}}, "hop": {"largest_moves_between_its_ends": "Ni by (1.4, 0.0, 1.4) Å", "barrier_eV": {"r²SCAN": 0.6, "HSE06": 0.71, "PBEsol": 0.53}, "migration_dipole_eV": {"r²SCAN": [-6.5, -2.3, -6.5, 0.0, -1.1, 0.0], "HSE06": [-6.9, -3.0, -6.9, 0.0, -1.4, 0.0], "PBEsol": [-6.3, -2.5, -6.3, 0.0, -1.1, 0.0]}, "migration_volume_Å3": {"r²SCAN": -9.1, "HSE06": -10.7, "PBEsol": -9.3}, "slopes_of_the_barrier": {"meV_per_%_of_biaxial_strain": {"(0 0 1), (1 0 0)": {"r²SCAN": 51, "HSE06": 63, "PBEsol": 53}, "(0 1 0)": {"r²SCAN": 118, "HSE06": 121, "PBEsol": 111}}, "meV_per_%_of_strain_under_uniaxial_stress": {"[1 1 0], [1 -1 0], [0 1 1], [0 1 -1]": {"r²SCAN": 14, "HSE06": 16, "PBEsol": 14}, "[1 0 -1]": {"r²SCAN": 15, "HSE06": 10, "PBEsol": 12}, "[1 0 1]": {"r²SCAN": 48, "HSE06": 53, "PBEsol": 45}}}, "classical_rates_with_an_assumed_prefactor_of_1e13_per_s": {"at_400_°C": {"log10_of_hops_per_s": {"r²SCAN": 8.5, "HSE06": 7.7, "PBEsol": 9.0}, "factor_at_1_GPa_of_pressure": {"r²SCAN": 2.7, "HSE06": 3.2, "PBEsol": 2.7}, "range_of_the_methods_in_decades": 1.3}}}, "agreement_of_the_methods": "Each of the defect's volumes and slopes has 3 methods. Of the 8 that aren't close to zero, they agree on every sign, and their range is a median 14% of the largest size.", "series_in_r²SCAN": {"hydrostatic_pressure": {"volume_change_%": [-1.5, 0.0, 1.5], "pressure_GPa": [1.39, 0.0, -1.29], "lowest_form": {"change_in_formation_energy_meV": [194, 0, -188], "mean_distance_from_Ni_to_its_2_nearest_F_Å": [1.794, 1.797, 1.799]}, "saddle": {"change_in_formation_energy_meV": [121, 0, -108], "mean_distance_from_Ni_to_its_2_nearest_F_Å": [1.978, 2.005, 2.031]}, "barrier_eV": [0.526, 0.599, 0.679]}, "biaxial_strain_on_(0 0 1)_unless_another_is_named": {"strain_%": [-2.0, -1.0, 0.0, 1.0, 2.0], "stress_GPa": [-4.1, -1.99, 0.0, 1.87, 3.64], "volume_change_per_unit_strain": 1.44, "lowest_form": {"plane": ["(0 1 0)", "(0 1 0)", null, "(0 0 1)", "(0 0 1)"], "change_in_formation_energy_meV": [332, 171, 0, -190, -387], "mean_distance_from_Ni_to_its_2_nearest_F_Å": [1.792, 1.794, 1.797, 1.799, 1.803]}, "saddle": {"plane": ["(0 1 0)", "(0 1 0)", null, "(0 0 1)", "(0 0 1)"], "change_in_formation_energy_meV": [136, 66, 0, -124, -326], "mean_distance_from_Ni_to_its_2_nearest_F_Å": [1.996, 2.001, 2.005, 2.041, 2.004]}, "barrier_eV": [0.403, 0.495, 0.599, 0.664, 0.659]}, "uniaxial_stress_along_[1 1 0]_unless_another_is_named": {"strain_%": [-1.0, 0.0, 1.0], "stress_GPa": [-1.04, 0.0, 1.02], "volume_change_per_unit_strain": 0.38, "lowest_form": {"direction": ["[1 0 -1]", null, "[1 0 1]"], "change_in_formation_energy_meV": [-29, 0, -120], "mean_distance_from_Ni_to_its_2_nearest_F_Å": [1.795, 1.797, 1.797]}, "saddle": {"direction": ["[1 0 1]", null, "[1 1 0]"], "change_in_formation_energy_meV": [1, 0, -53], "mean_distance_from_Ni_to_its_2_nearest_F_Å": [2.008, 2.005, 1.979]}, "barrier_eV": [0.629, 0.599, 0.666]}}, "run_times": ["r²SCAN relaxation and search for lower states of the perfect supercell, in the DFT code (120 atoms): 142 s on 8 vCPUs (AMD EPYC).", "r²SCAN relaxation and search for lower states, in the DFT code (121 atoms): 431 s on 8 vCPUs (AMD EPYC 9755).", "r²SCAN relaxations and searches for lower states under strain of the perfect supercell, in the DFT code, 6 runs (120 atoms): 189 to 493 s each on 8 vCPUs (AMD EPYC, Intel Xeon).", "r²SCAN relaxations and searches for lower states under strain, in the DFT code (121 atoms): 3,100 s on 8 vCPUs (AMD EPYC 9755).", "r²SCAN saddle search and search for lower states, in the DFT code (121 atoms): 1,458 s on 8 vCPUs (AMD EPYC 9755).", "r²SCAN saddle searches and searches for lower states under strain, in the DFT code (121 atoms): 6,913 s on 8 vCPUs (AMD EPYC 9755).", "HSE06 relaxation and search for lower states of the perfect supercell, in the DFT code (120 atoms): 22 s on one H200.", "HSE06 relaxation and search for lower states, in the DFT code (121 atoms): 31 s on one H100.", "HSE06 saddle search and search for lower states, in the DFT code (121 atoms): 46 s on one H100.", "PBEsol relaxation and search for lower states of the perfect supercell, in the DFT code (120 atoms): 75 s on 8 vCPUs (AMD EPYC).", "PBEsol relaxation and search for lower states, in the DFT code (121 atoms): 166 s on 8 vCPUs (AMD EPYC 9755).", "PBEsol saddle search and search for lower states, in the DFT code (121 atoms): 197 s on 8 vCPUs (AMD EPYC 9755)."]}